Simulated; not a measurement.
{"subject": "a clean grain boundary", "material": "Mo (bcc)", "boundary": "Σ49 (9-14)[11-2] symmetric tilt boundary", "method": "Plane-wave PAW DFT in our DFT code, at 0 K, without vibrations or spin–orbit coupling. The cell is a periodic bicrystal of 80 atoms, with two equivalent boundaries about 13 Å apart. r²SCAN relaxed its atoms (to 0.01 eV/Å, from a shaken start in place of the program's test for saddles) and its third vector, with the other two held at r²SCAN's bulk lattice. The boundary's energy is the bicrystal's excess over the perfect crystal, on the same k-points in the plane. The work of separation is the energy to part one boundary into two faces in the same repeat, so it has no plastic work and no larger reconstruction. The faces are as the cut leaves them, and may keep part of the boundary. r²SCAN relaxed the faces on a coarser mesh, and their energy is on the bicrystal's. The values in PBEsol and RPBE are single points on r²SCAN's structures, scaled evenly to each method's own bulk volume. The bicrystal's mesh has 66 k-points, a Gaussian smearing of 0.15 eV is extrapolated to none, and the smooth cutoff's middle is 450 eV in r²SCAN, 450 eV in PBEsol and 450 eV in RPBE. The search for lower electronic states was on for these energies.", "search": "Potentials only proposed the structures. 668 trials, many with annealing, varied the grains' slide and the boundary's number of atoms, in repeats of up to 2 coincidence cells. Most ran on the learned potential NEP89, and the learned potential PET-MAD ranked the best. The first two searches, which were independent, ended on the same energy. r²SCAN relaxed 4 candidates, and this is the lowest that ended soundly, or the simplest within 0.003 J/m² plus 0.7% of it. The cut is the weakest that the potential found among 67 flat and wavy ones, with the two weakest compared in r²SCAN.", "lab_check": "This sort missed its lab check, of clean boundaries in metals. The median of three of our higher-energy boundaries stood for a polycrystal. The energies were measured hot, and ours are at 0 K. Works of separation are unchecked.", "our_tests": "These are of samples from all our crystals. Of 62 boundaries searched again, about three times as long and from other seeds, 4 fell by 3 to 5% in energy and no other by over 1%. In 30, grains 1.7 times as thick changed the energy by 1.3% on average (at most 6.5%), and the excess volume by 0.03 Å (10% of its mean). Relaxing 13 again, with no symmetry and the program's own tolerances and test for saddles, left 12 within 0.5%, while one grain of the other transformed. On six, VASP's r²SCAN was within 3% of our DFT code's in the work of separation, and in the energy within 4%, or 0.003 J/m² for a twin of 0.02.", "geometry": {"relation": "The upper grain is the lower one turned by 180° about the boundary's normal.", "disorientation_deg": 43.6, "lower_grain's_directions": {"x": "[11-2]", "y": "[-1 11 5]"}, "r²SCAN_lattice_constants_A": [3.151, 3.151, 3.151], "in_series": ["symmetric tilt about [11-2], at 88.8° (the tilt angle, which is 0° on (1-10))"]}, "boundary_energy_J_m2": {"r²SCAN": 2.338, "PBEsol": 2.277, "RPBE": 2.087}, "work_of_separation_J_m2": {"r²SCAN": 4.39, "PBEsol": 4.69, "RPBE": 3.77}, "agreement": "The methods agree on the sign of the boundary's energy, and span 11% of r²SCAN's value. The methods agree on the sign of the work of separation, and span 21% of r²SCAN's value.", "r²SCAN_form": {"about": "A bond joins atoms within 3.8 Å. An atom is disturbed if its nearest shells, of twelve or more atoms, lie, as a root mean square, over a tenth of the shortest bond from their places in either grain. A hole's radius is the distance from its middle to the nearest nucleus. Counts are for one boundary.", "excess_volume_A3_per_A2": 0.3, "repeat_in_coincidence_cells": 1, "repeat's_area_A2": 49.1, "the_boundary's_plane_is": "no mirror or glide plane", "disturbed_atoms_per_nm2": 34.6, "net_bonds_missing_per_nm2": 12.2, "bonds_cut_in_separation_per_nm2": 52.9, "shortest_distances_A": {"bicrystal": {"Mo–Mo": 2.41}, "bulk": {"Mo–Mo": 2.73}}, "roomiest_hole's_radius_A": {"bicrystal": 2.25, "bulk": 1.76}}, "r²SCAN_sites": {"about": "The 12 most disturbed of the boundary's unlike sites, and then the bulk's.", "columns": ["element", "height_over_the_boundary_A", "in_each_repeat", "bonds", "shortest_bond_A", "mean_bond_A", "voronoi_volume_A3", "bader_charge_e"], "rows": [["Mo", -0.01, 1, 11, 2.46, 2.8, 15.5, -0.22], ["Mo", 0.01, 1, 13, 2.6, 2.94, 17.2, 0.01], ["Mo", 0.1, 1, 15, 2.69, 3.06, 18.0, 0.11], ["Mo", -1.16, 1, 13, 2.41, 2.93, 15.7, -0.1], ["Mo", -1.22, 1, 13, 2.56, 2.98, 17.3, 0.02], ["Mo", 0.47, 1, 15, 2.65, 3.1, 18.3, 0.06], ["Mo", 1.28, 1, 13, 2.56, 2.95, 16.7, 0.0], ["Mo", 1.17, 1, 13, 2.41, 2.92, 15.9, -0.02], ["Mo", -1.46, 1, 14, 2.63, 3.03, 17.6, 0.01], ["Mo", -2.01, 1, 12, 2.46, 2.84, 15.5, -0.11], ["Mo", 1.61, 1, 14, 2.53, 2.96, 16.3, 0.03], ["Mo", -2.18, 1, 13, 2.6, 2.9, 16.1, -0.01], ["Mo", "bulk", null, 14, 2.73, 2.91, 15.6, 0.0]]}, "r²SCAN_other_forms": [{"repeat_in_coincidence_cells": 1, "boundary_energy_J_m2": 2.35, "excess_volume_A3_per_A2": 0.26}, {"repeat_in_coincidence_cells": 1, "boundary_energy_J_m2": 2.383, "excess_volume_A3_per_A2": 0.29}], "r²SCAN_structure": {"about": "The relaxed bicrystal, in Cartesian Å. One boundary lies at z = 13.03, and the other at about 0.", "cell": [[7.718, 0.0, 0.0], [-2.573, 6.367, 0.0], [0.0, 0.0, 26.053]], "atoms": ["Mo 5.67 4.52 0.01", "Mo 4.51 1.63 0.10", "Mo 0.67 4.95 0.47", "Mo -0.77 1.99 1.17", "Mo 3.12 5.54 1.28", "Mo 1.86 2.79 1.61", "Mo -1.99 6.22 2.01", "Mo 4.43 3.37 2.23", "Mo 3.19 0.52 2.57", "Mo -0.70 4.05 2.87", "Mo 5.70 1.17 3.22", "Mo 1.86 4.68 3.49", "Mo 0.61 1.83 3.87", "Mo 4.45 5.33 4.17", "Mo 3.15 2.47 4.47", "Mo -0.69 5.99 4.80", "Mo 5.73 3.12 5.11", "Mo 4.44 0.26 5.44", "Mo 0.58 3.78 5.74", "Mo 7.01 0.92 6.07", "Mo 3.15 4.43 6.37", "Mo 1.87 1.57 6.72", "Mo -1.99 5.07 7.02", "Mo 4.43 2.21 7.34", "Mo 0.58 5.73 7.66", "Mo -0.72 2.87 7.98", "Mo 5.71 0.00 8.29", "Mo 1.87 3.51 8.63", "Mo 0.58 0.66 8.91", "Mo 4.40 4.15 9.21", "Mo 3.16 1.31 9.62", "Mo -0.68 4.81 9.88", "Mo 5.69 1.92 10.19", "Mo 1.84 5.46 10.54", "Mo 0.61 2.65 10.84", "Mo 4.49 6.17 11.02", "Mo 3.07 3.20 11.57", "Mo 1.88 0.31 11.81", "Mo 5.63 3.81 11.87", "Mo 3.23 5.51 13.02", "Mo -0.52 1.85 13.04", "Mo 0.63 4.74 13.12", "Mo 4.48 1.42 13.50", "Mo 5.91 4.37 14.20", "Mo 2.02 0.82 14.31", "Mo 3.28 3.57 14.64", "Mo 7.14 0.15 15.04", "Mo 0.72 3.00 15.26", "Mo 1.95 5.85 15.60", "Mo 5.84 2.31 15.90", "Mo -0.55 5.20 16.25", "Mo 3.29 1.69 16.52", "Mo 4.54 4.54 16.90", "Mo 0.70 1.04 17.19", "Mo 1.99 3.89 17.50", "Mo 5.84 0.38 17.83", "Mo -0.59 3.25 18.14", "Mo 0.71 6.10 18.46", "Mo 4.56 2.59 18.77", "Mo -1.86 5.45 19.09", "Mo 2.00 1.94 19.40", "Mo 3.27 4.80 19.74", "Mo 7.13 1.30 20.05", "Mo 0.72 4.15 20.37", "Mo 4.56 0.64 20.69", "Mo 5.86 3.50 21.01", "Mo -0.57 6.36 21.32", "Mo 3.28 2.85 21.66", "Mo 4.57 5.70 21.94", "Mo 0.74 2.22 22.24", "Mo 1.99 5.06 22.64", "Mo 5.82 1.55 22.91", "Mo -0.55 4.45 23.22", "Mo 3.30 0.91 23.56", "Mo 4.54 3.72 23.87", "Mo 0.65 0.20 24.05", "Mo 2.07 3.17 24.59", "Mo 3.26 6.06 24.84", "Mo -0.49 2.56 24.90", "Mo 1.92 0.85 26.05"]}, "run_times": ["search for the boundary's low forms, on the learned potential NEP89 (in LAMMPS) and the learned potential PET-MAD, 2 runs: 310 to 313 s each on 16 vCPUs (AMD EPYC).", "r²SCAN relaxation of the bulk, in our DFT code (1 atoms): 12 s on 16 vCPUs (AMD EPYC).", "r²SCAN relaxation of one form of the boundary, with single points of it and of the perfect crystal, in our DFT code, 3 runs (80 atoms): 424 to 465 s each on 16 vCPUs (AMD EPYC).", "r²SCAN relaxation of one form of the boundary, with single points of it and of the perfect crystal, in our DFT code (158 atoms): 578 s on 32 vCPUs (AMD EPYC).", "r²SCAN single points of the bicrystal and the perfect crystal, in our DFT code, 3 runs (80 atoms): 1,449 to 1,603 s each on 16 vCPUs (AMD EPYC).", "search for the weakest cut, on the learned potential PET-MAD (80 atoms): 76 s on 16 vCPUs (AMD EPYC).", "r²SCAN relaxation and single point of the cleaved cell, in our DFT code, 2 runs (80 atoms): 1,509 to 2,635 s each on 16 vCPUs (AMD EPYC).", "PBEsol relaxation of the bulk, in our DFT code (1 atoms): 13 s on 16 vCPUs (AMD EPYC).", "PBEsol single points of the bicrystal and the perfect crystal, in our DFT code (80 atoms): 924 s on 16 vCPUs (AMD EPYC).", "PBEsol single point of the cleaved cell, in our DFT code (80 atoms): 663 s on 16 vCPUs (AMD EPYC).", "RPBE relaxation of the bulk, in our DFT code (1 atoms): 13 s on 16 vCPUs (AMD EPYC).", "RPBE single points of the bicrystal and the perfect crystal, in our DFT code (80 atoms): 1,012 s on 16 vCPUs (AMD EPYC).", "RPBE single point of the cleaved cell, in our DFT code (80 atoms): 523 s on 16 vCPUs (AMD EPYC)."]}